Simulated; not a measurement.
{"formula": "Li4P2O8·4H2O", "space_group": "P2_1/c", "property": "surface energy and band edges", "of": {"face": "(1 0 -1)", "termination": "H (out of LiOH), with O (out of OH) at 0.47 Å, H (out of OH) at 1.14 Å, LiO at 1.26 Å, LiO (out of LiOH) at 1.65 Å and H at 1.79 Å beneath it as cut"}, "method": {"name": "r²SCAN on a slab", "program": "dft"}, "notes": ["The cut isn't flat, but goes round some atoms.", "The cut breaks 6.3 Li–O (1.90 to 1.96 Å) bonds per nm², besides 9.5 H···O (1.87 to 2.11 Å) hydrogen bonds, for the two new faces together.", "The slab is bare and stoichiometric. A learned potential (PET-OMat) chose its cut and starting positions, from which r²SCAN relaxed it.", "The remaining notes are on the crystal's structure and ground state.", "The gap in r²SCAN is typically 20 to 30% too narrow, by our tests."], "caution": "Some of these results are doubtful; see the notes after them.", "values": {"surface_energy_J_per_m2": null, "ionisation_energy_eV": null, "electron_affinity_eV": null}, "structure": {"cell": {"a": 7.896, "b": 4.956, "c": 13.375, "beta": 112}, "sites": [["Li", "4e", 0.0069, 0.0561, 0.3222], ["Li", "4e", 0.3821, 0.5722, 0.2481], ["H", "4e", 0.2189, 0.0452, 0.5167], ["H", "4e", 0.2902, 0.4026, 0.4081], ["H", "4e", 0.2928, 0.6211, 0.9419], ["H", "4e", 0.483, 0.4889, 0.4187], ["P", "4e", 0.1831, 0.0499, 0.1503], ["O", "4e", 0.0664, 0.5719, 0.7056], ["O", "4e", 0.0958, 0.5482, 0.523], ["O", "4e", 0.1871, 0.1434, 0.6514], ["O", "4e", 0.2388, 0.0514, 0.4491], ["O", "4e", 0.3581, 0.5535, 0.3944], ["O", "4e", 0.3718, 0.5767, 0.6831]], "relaxed_in": "r²SCAN", "starting_structure": "a calculated one from the Materials Project", "slab": {"atoms": 104, "thickness_A": 15.4, "surface_cell": {"a": 4.96, "b": 12.73, "gamma": 90.0}}}, "ground_state": {"method": "r²SCAN", "program": "dft", "energy_above_hull_meV_per_atom": 62, "magnetic_order": "none"}, "notes_on_the_results": {"notes": ["More than 3.5 Å below the face, neighbouring atoms move 1.0 Å against each other as the slab relaxes, so it may no longer be a piece of this crystal. So its figures are unreliable, and none is given as a value."], "on_the_method": {"known_error": "None applies, since it gives no value."}}, "run_times": {"this_property": ["The learned potential PET-OMat, first guess at the structure, which DFT may not use (52 atoms): 13 s on 4 vCPUs (AMD EPYC).", "The learned potential PET-OMat, screening and relaxations of candidate slabs, 4 runs: from 4.6 min (at most 128 atoms, 1 face) to 24 min (at most 200 atoms, 7 faces) on 16 vCPUs (AMD EPYC), summing to 46 min.", "r²SCAN relaxation in a fixed cell, 6 runs (cell with vacuum): from 23 s (52 atoms, 12 k-points, 11 steps) to 2.2 min (104 atoms, 8 k-points, 22 steps) on 16 vCPUs, summing to 7.2 min.", "r²SCAN single point, 10 runs: from 11 s (52 atoms, 40 k-points) to 3.0 min (104 atoms, 77 k-points, cell with vacuum) on 16 vCPUs, summing to 8.2 min.", "r²SCAN single point with band energies, 2 runs: 8 s (52 atoms, 18 k-points, bands at 1 k-point) and 1.9 min (156 atoms, 10 k-points, bands at 18 k-points, cell with vacuum) on 16 vCPUs (Intel Xeon).", "r²SCAN single point with band energies (52 atoms, 12 k-points, bands at 1 k-point): 6 s on 4 vCPUs (AMD EPYC).", "HSE06 single point with band energies (52 atoms, 12 k-points, bands at 3 k-points): 33 s on 16 vCPUs (Intel Xeon).", "HSE06 single point, 2 runs (cell with vacuum): 77 s (52 atoms, 15 k-points) and 78 s (104 atoms, 3 k-points) on 16 vCPUs (Intel Xeon).", "Together these used 18 vCPU-hours.", "These runs were for 3 cuts of its faces together."]}}